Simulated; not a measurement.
{"formula": "ScHf2Zn6", "space_group": "P6/mmm", "property": "Bader charges", "method": {"name": "r²SCAN, with Bader's analysis of the density", "program": "our DFT code", "known_error": "In our tests on over 100 crystals, our DFT code's and VASP's mean charges of an element differed by 0.01 e in the median, and by about 0.3 e at most, in perchlorates, where our DFT code's match a calculation with all the electrons."}, "notes": ["A Bader charge is not an oxidation state: in a salt it's usually smaller, and in an alloy it also counts how the atoms share the space.", "Our own script averages the atoms' charges, and gives any maximum of the density on a bond between two like atoms of a non-metal or metalloid to those atoms.", "Electrons between the atoms, as in an electride, count as an atom's unless the density has a maximum there.", "The values leave out spin–orbit coupling."], "structure": {"cell": {"a": 7.416, "c": 3.146}, "sites": [["Sc", "1a", 0, 0, 0], ["Hf", "2c", "1/3", "2/3", 0], ["Zn", "6k", 0.3343, 0, 0.5]], "relaxed_in": "r²SCAN", "starting_structure": "a calculated one from the Alexandria database"}, "values": {"mean_charges_e": {"Sc": 1.51, "Hf": 1.35, "Zn": -0.7}, "mean_basin_volumes_Å3": {"Sc": 11.7, "Hf": 15.8, "Zn": 17.8}}, "ground_state": {"method": "r²SCAN", "program": "our DFT code", "energy_above_hull_meV_per_atom": 7, "magnetic_order": "none"}, "run_times": {"this_property": ["Our DFT code, r²SCAN single point with Bader charges (9 atoms, 784 k-points): 28 s on 4 vCPUs (AMD EPYC)."]}}